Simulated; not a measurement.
{"formula": "C10H8MnN6O4S2", "space_group": "P-1", "property": "altermagnetism and spin splitting", "method": {"name": "r²SCAN+rVV10", "program": "dft", "known_error": "Its classing of a given order agreed with a second analysis for all 137 antiferromagnets in our tests, so it is as sure as the calculated order and structure."}, "notes": ["The remaining notes are on the crystal's structure and ground state.", "Without a U, the gap in r²SCAN+rVV10 of a compound with moments on an open d shell can be several times too narrow.", "r²SCAN+rVV10 can choose the wrong magnetic order, or give one to a crystal that really has none."], "values": {"is_altermagnet": false, "largest_spin_moment_within_a_sphere_μB": 3.94}, "structure": {"cell": {"a": 6.846, "b": 7.014, "c": 8.114, "alpha": 83.77, "beta": 67.2, "gamma": 75.21}, "sites": [["Mn", "1a", 0, 0, 0], ["C", "2i", 0.1562, 0.304, 0.6821], ["C", "2i", 0.1834, 0.9079, 0.5298], ["C", "2i", 0.1976, 0.0042, 0.3715], ["C", "2i", 0.3528, 0.5405, 0.9197], ["C", "2i", 0.4293, 0.3509, 0.9654], ["O", "2i", 0.0283, 0.177, 0.1865], ["O", "2i", 0.351, 0.8714, 0.9125], ["N", "2i", 0.0144, 0.0947, 0.3412], ["N", "2i", 0.0674, 0.2241, 0.8166], ["N", "2i", 0.4238, 0.6899, 0.9544], ["H", "2i", 0.2355, 0.5807, 0.8557], ["H", "2i", 0.3249, 0.8336, 0.5605], ["H", "2i", 0.3507, 0.0159, 0.266], ["H", "2i", 0.3739, 0.2279, 0.9445], ["S", "2i", 0.2802, 0.4119, 0.5006]], "relaxed_in": "r²SCAN+rVV10", "starting_structure": "a measured one from the Crystallography Open Database"}, "ground_state": {"method": "r²SCAN+rVV10", "program": "dft", "energy_above_hull_meV_per_atom": 455, "magnetic_order": "antiferromagnetic"}, "notes_on_the_results": {"notes": ["In the calculated order, spins are parallel out to 6.85 Å, and opposed in all of the Mn–Mn pairs at 7.01 Å and in all at 8.11 Å. The real crystal's pattern can be another.", "It isn't an altermagnet, since a translation takes one spin's atoms to the other's, which makes the two spins' bands the same at every k-point. None of the orders that were searched is one.", "The remaining notes are on the crystal's structure and ground state.", "Its volume ends 5% smaller than in the measured structure from which it began. The calculation leaves out thermal and zero-point expansion."]}}